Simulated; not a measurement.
{"formula": "H2SO4", "space_group": "P2_1/c", "property": "relaxed structure and formation energy", "method": {"name": "r²SCAN+rVV10", "program": "dft", "known_error": "On molecular and organic crystals with hydrogen in our tests, none with a Hubbard U, it put 14 formation energies 0.1 eV per atom below their measured enthalpies, and made volumes 5% too small, on average. Its competing phases and elements may have used any of our builds. Put on one zero, their energies agreed within 0.13 meV per atom in nine of ten, but about one magnetic run in fifty ended in another state."}, "notes": ["A learned potential took the relaxation's first steps, and DFT finished it. No distortion of lower symmetry was looked for, except any that an order of spins or orbitals brings, so the crystal may be unstable against one.", "The hull is built from a list of measured and predicted phases of these elements, in the same method. Most of those were relaxed by a learned potential and then loosely by DFT, which in a few left the potential's cell as it was.", "The formation energy leaves out zero-point energy, which matters with so much hydrogen.", "The cohesive energy is relative to free atoms, and not to free molecules.", "A label such as H1 counts that element's sites, in the structure's order.", "In a crystal of molecules, the gap in r²SCAN+rVV10 was typically 35 to 45% narrower than by G₀W₀ in our tests."], "structure": {"cell": {"a": 7.626, "b": 4.539, "c": 8.357, "beta": 107.89}, "sites": [["H", "4e", 0.0846, 0.2233, 0.426], ["H", "4e", 0.3804, 0.1757, 0.8122], ["S", "4e", 0.2367, 0.5716, 0.823], ["O", "4e", 0.087, 0.5395, 0.6693], ["O", "4e", 0.1807, 0.0682, 0.4689], ["O", "4e", 0.3059, 0.6405, 0.3761], ["O", "4e", 0.4046, 0.1092, 0.3114]], "relaxed_in": "r²SCAN+rVV10", "before_relaxation": {"source": "a calculated one from the Materials Project", "space_group": "P2_1/c", "cell": {"a": 7.695, "b": 4.549, "c": 8.651, "beta": 108.16}, "sites": [["H", "4e", 0.0752, 0.2241, 0.4155], ["H", "4e", 0.3724, 0.1594, 0.8163], ["S", "4e", 0.2345, 0.5638, 0.8196], ["O", "4e", 0.0877, 0.5415, 0.669], ["O", "4e", 0.1729, 0.0708, 0.4572], ["O", "4e", 0.3075, 0.6532, 0.3724], ["O", "4e", 0.3967, 0.1257, 0.3104]]}}, "values": {"formation_energy_eV_per_atom": -1.233, "energy_above_hull_meV_per_atom": 0, "cohesive_energy_eV_per_atom": 3.97, "band_gap_eV": 7.0, "gap_is_direct": false, "least_direct_gap_eV": 7.06, "density_g_per_cm3": 2.37, "volume_Å3_per_atom": 9.83, "magnetic_order": "none", "dimensions_of_bonding": 0, "is_polar": false, "nearest_neighbours_Å": {"H–O": 0.99, "S–O": 1.43}, "neighbours": {"H1 and H2": "1 O at 0.99 to 1.00 Å, facing 1 O at 1.69 Å (O–H···O 157 to 173°)", "S": "4 O (1 at 1.43, 1 at 1.44 and 2 at 1.55 Å)", "O1 and O3": "1 S at 1.43 to 1.44 Å", "O2 and O4": "1 H at 0.99 to 1.00 Å and 1 S at 1.55 Å"}, "lowest_mixture_of_other_formulas": [{"formula": "(H3O)HSO4", "space_group": "P2_1/c", "share_of_atoms": 0.714, "formation_energy_eV_per_atom": -1.214, "structure_is_from": "the Materials Project"}, {"formula": "SO3", "space_group": "P2_1/c", "share_of_atoms": 0.286, "formation_energy_eV_per_atom": -1.164, "structure_is_from": "the Materials Project"}], "energy_above_that_mixture_meV_per_atom": -34}, "measured": ["Measured on H2SO4 (phase not stated): formation enthalpy -193.1 kcal/mol (from rhombic sulfur and gaseous elements).", "Measured on H2SO4 (C2/c): volume 11.15 Å³/atom (diffraction)."], "notes_on_the_results": {"notes": ["The strongest bonds, judged by their lengths, form separate H₂SO₄ groups, and the shortest contact between those is H–O at 1.69 Å. Between atoms other than H it is O–O at 2.63 Å.", "The formation energy is relative to H₂ molecules, orthorhombic S₈ and O₂ molecules.", "Another structure of this formula, a measured one (COD 2005680) in space group C2/c, lies 3 meV per atom above the crystal, which counts as a tie, and its volume is about 6% larger.", "No moments survive from a start with parallel spins.", "The band gap is indirect, from the zone-boundary point k = (0.5, 0, 0) to Γ. The least direct gap lies at Γ. Here k is in the reciprocal axes of the conventional cell."]}, "run_times": {"relaxation_and_ground_state": ["r²SCAN+rVV10 single point (28 atoms, 32 k-points, spin-polarised): 5 s on 16 vCPUs (AMD EPYC).", "r²SCAN+rVV10 relaxation, 2 runs (28 atoms): 9 s (32 k-points, 15 steps) and 13 s (140 k-points, 2 steps) on 16 vCPUs.", "r²SCAN+rVV10 single point with band energies, 3 runs (28 atoms, 36 k-points): from 5 s (bands at 21 k-points) to 8 s (bands at 11 k-points) on 16 vCPUs (Intel Xeon), summing to 21 s.", "Together these used 13 vCPU-minutes."]}}